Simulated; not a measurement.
{"formula": "BaSr2Ir", "space_group": "Cm", "property": "Bader charges", "method": {"name": "r²SCAN+rVV10, with Bader's analysis of the density", "program": "our DFT code", "known_error": "In our tests on over 100 crystals, our DFT code's and VASP's mean charges of an element differed by 0.01 e in the median, and by about 0.3 e at most, in perchlorates, where our DFT code's match a calculation with all the electrons."}, "notes": ["Sites are numbered by element in the order of the structure's list, and are given only where an element's atoms differ by 0.05 e or more.", "A Bader charge is not an oxidation state: in a salt it's usually smaller, and in an alloy it also counts how the atoms share the space.", "Our own script averages the atoms' charges, and gives any maximum of the density on a bond between two like atoms of a non-metal or metalloid to those atoms.", "Electrons between the atoms, as in an electride, count as an atom's unless the density has a maximum there.", "The values leave out spin–orbit coupling."], "values": {"mean_charges_e": {"Ba": 0.8, "Sr": 0.75, "Ir": -2.3}, "charges_of_unlike_sites_e": {"Sr1": 0.82, "Sr2": 0.64, "Sr3": 0.77}, "mean_basin_volumes_Å3": {"Ba": 43.0, "Sr": 42.3, "Ir": 49.3}}, "structure": {"cell": {"a": 7.562, "b": 13.028, "c": 7.183, "beta": 90.5}, "sites": [["Ba", "4b", 0, 0.1733, 0], ["Sr", "2a", 0.1861, 0, 0.457], ["Sr", "2a", 0.4772, 0, 0.0023], ["Sr", "4b", 0.154, 0.3264, 0.4548], ["Ir", "4b", 0.3278, 0.168, 0.2232]], "relaxed_in": "r²SCAN+rVV10", "starting_structure": "a calculated one from the Alexandria database"}, "ground_state": {"method": "r²SCAN+rVV10", "program": "our DFT code", "energy_above_hull_meV_per_atom": 69, "magnetic_order": "none"}, "notes_on_the_results": {"notes": ["The remaining notes are on the crystal's structure and ground state.", "Another structure of this formula, one from Alexandria in space group Cmcm, lies 27 meV per atom below the crystal."]}, "run_times": {"this_property": ["Our DFT code, r²SCAN+rVV10 single point with Bader charges (8 atoms, 256 k-points): 47 s on 16 vCPUs (Intel Xeon)."]}}